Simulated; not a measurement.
{"formula": "Ca2Mn2Si2C", "space_group": "I4/mmm", "property": "plasma frequency and Fermi velocity", "method": {"name": "r²SCAN+rVV10", "program": "The DFT code and BoltzTraP2 26.3.1", "known_error": "In our tests on 28 metals, its plasma frequencies missed the measured ones by 13% in the median and were mostly too high, most of all in the magnets Fe and FeSn, at 1.7 and 2.6 times the measured."}, "notes": ["BoltzTraP2 interpolated the bands from 546 irreducible k-points. The sums over the Fermi surface are at 300 K, without spin–orbit coupling. The plasma frequency is Drude's, unscreened. All electrons are taken to have one mean free path λ, which isn't calculated. Correlations that make electrons heavier are left out.", "These are the figures of the magnetic order that is given, and can change much with that order.", "The remaining notes are on the crystal's structure and ground state.", "r²SCAN+rVV10 can give a metal moments that are too large, or that the real one lacks, and can choose the wrong order."], "caution": "The crystal's structure or ground state is in some doubt; see the notes after the results.", "structure": {"cell": {"a": 4.037, "c": 14.911}, "sites": [["Ca", "4e", 0, 0, 0.1691], ["Mn", "4c", 0, 0.5, 0], ["Si", "4e", 0, 0, 0.3896], ["C", "2a", 0, 0, 0]], "relaxed_in": "r²SCAN+rVV10", "starting_structure": "a calculated one from the Alexandria database"}, "values": {"plasma_frequency_eV": 1.77, "rms_fermi_velocity_1e5_m_per_s": 2.5, "resistivity_times_mean_free_path_1e-16_ohm_m2": 42.5, "lowest_plasma_frequency_eV": 1.54, "highest_plasma_frequency_eV": 1.88, "resistivity_times_mean_free_path_along_best_axis_1e-16_ohm_m2": 40.0, "resistivity_times_mean_free_path_along_worst_axis_1e-16_ohm_m2": 48.7}, "ground_state": {"method": "r²SCAN+rVV10", "program": "dft", "energy_above_hull_meV_per_atom": 121, "magnetic_order": "antiferromagnetic", "kind_of_order_is_decided_in_this_method": false}, "notes_on_the_results": {"notes": ["The plasma frequency is 1.88 eV in the ab plane and 1.54 along c, with a root mean square of 1.77. On their own k-mesh, these sums have 0.33 states per eV and atom at the Fermi level.", "The resistivity times λ is 40.0 × 10⁻¹⁶ Ω m² in the ab plane and 48.7 along c, with a harmonic mean of 42.5.", "The remaining notes are on the crystal's structure and ground state.", "The crystal's strongest bonds, judged by their lengths, formed layers before its relaxation, and now form a three-dimensional network.", "The magnetic order is undecided, since the lowest states are too close to rank with confidence."]}, "run_times": {"this_property": ["r²SCAN+rVV10 single point with band energies, 7 runs (14 atoms, 392 k-points, spin-polarised): from 11 s (bands at 44 k-points) to 50 s (bands at 320 k-points) on 16 vCPUs, summing to 3.6 min.", "BoltzTraP2, band interpolation and Boltzmann transport, 4 runs (14 atoms): from 3 s (18 bands, 44 irreducible k-points) to 6 s (18 bands, 546 irreducible k-points) on 4 vCPUs (AMD EPYC), summing to 17 s.", "Together these used 58 vCPU-minutes."]}}